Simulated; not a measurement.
{"formula": "Cu2PdSi", "space_group": "I-4m2", "property": "electric field gradients and quadrupole couplings", "method": {"name": "r²SCAN", "program": "our DFT code", "known_error": "In our tests on 74 crystals, 83 quadrupole couplings of various elements lay typically 10% from the measured ones, and within 25% four times in five, though small ones can be far off."}, "notes": ["The gradients are for atoms at rest. Vzz is the tensor's principal value of largest size. A coupling is the size of eQVzz/h, for the isotope's tabulated quadrupole moment Q (Stone, IAEA, INDC(NDS)-0833, 2021). A site's number counts its element's sites in the structure's order.", "The gradient at Pd is what is left of large parts that cancel. In our repeats of gradients over 0.3 × 10²¹ V/m² that passed our other checks, our DFT code's and VASP's sizes differed by over a quarter at 3 of 36 sites of Pd and 12 of 55 of Pt."], "caution": "Some of these results are doubtful; see the notes after them.", "values": {"sites": {"Cu1": {"Vzz_1e21_V_per_m2": 3.16, "asymmetry": 0.0, "Vzz_axis": "along c", "isotope": "63Cu", "quadrupole_coupling_size_MHz": 16.8, "highest_NQR_line_MHz": 8.4}, "Cu2": {"Vzz_1e21_V_per_m2": -3.55, "asymmetry": 0.0, "Vzz_axis": "along c", "isotope": "63Cu", "quadrupole_coupling_size_MHz": 18.9, "highest_NQR_line_MHz": 9.45}, "Pd": {"Vzz_1e21_V_per_m2": 1.01, "asymmetry": 0.0, "isotope": "105Pd", "quadrupole_coupling_size_MHz": 16.2, "highest_NQR_line_MHz": 4.85}, "Si": {"Vzz_1e21_V_per_m2": -0.6, "asymmetry": 0.0}}}, "structure": {"cell": {"a": 3.71, "c": 7.26}, "sites": [["Cu", "2a", 0, 0, 0], ["Cu", "2c", 0, 0.5, 0.25], ["Pd", "2b", 0, 0, 0.5], ["Si", "2d", 0, 0.5, 0.75]], "relaxed_in": "r²SCAN", "starting_structure": "a calculated one from the Alexandria database"}, "ground_state": {"method": "r²SCAN", "program": "our DFT code", "energy_above_hull_meV_per_atom": 100, "magnetic_order": "none"}, "notes_on_the_results": {"notes": ["By Löwdin's projections, Cu1's d orbitals hold 9.74 electrons, and dxy + dx²−y² − (dxz + dyz)/2 − dz² is +0.02, with z along the axis of Vzz; Cu2's d orbitals hold 9.74 electrons, and dxy + dx²−y² − (dxz + dyz)/2 − dz² is −0.05, with z along the axis of Vzz. These counts move charge from anions to cations, so they compare only between sites with like neighbours, and to about 0.03 electron. A positive imbalance makes Vzz more positive, but uneven p orbitals, which aren't counted, often outweigh it.", "At Pd and Si, a coarser mesh of k-points may change the gradient by up to a quarter, or by 0.04 × 10²¹ V/m² where it is small."]}, "run_times": {"this_property": ["Our DFT code, r²SCAN single point with electric field gradients (4 atoms, 21,296 k-points): 44 s on 16 vCPUs (Intel Xeon).", "Our DFT code, r²SCAN single point with electric field gradients (4 atoms, 8,192 k-points): 78 s on 4 vCPUs (Intel Xeon).", "Our DFT code, r²SCAN single point (4 atoms, 4,500 k-points): 48 s on 4 vCPUs (Intel Xeon).", "Together these used 20 vCPU-minutes."]}}